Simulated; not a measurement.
{"step": "SiHOCH3* → CH3O* + SiH*", "face": "TaSi₂(10-12)", "about": "Part of a network of reactions for the thermal atomic layer deposition of TaSi2 on itself. The slab was cut from the crystal at rev-vdW-DF2's lattice (a = 4.800, c = 6.586 Å), and is 7.6 Å thick, with its lowest 52% of atoms held and Si outermost. In rev-vdW-DF2 it had the lowest surface energy of 24 endings of 6 low-index faces that aren't polar, each in its smallest cell, at chemical potentials midway between those of the film's equilibria with its two neighbouring solids. In rev-vdW-DF2's tests of this slab with Cl, CO and an adatom, a finer k-mesh than the energies' moved an energy of adsorption by up to 0.009 eV (0.6%), a wider cell (where the site was the same) by 0.01 eV (0.7%), and more held layers by 0.06 eV (3.8%), where the percentages are of those energies' mean size.", "method": "Plane-wave PAW DFT in our DFT code. rev-vdW-DF2 made the structures and vibrations, from starts that learned potentials proposed, and r²SCAN+rVV10, optB88-vdW and RPBE are single points on those structures. optB88-vdW is close kin to rev-vdW-DF2, so their agreement shows little, and RPBE has no dispersion, so it binds large fragments too weakly. A star marks what is adsorbed. Each fragment is alone in its cell on a clean face, where a film that grows is crowded and rough. Energies are electronic, with no zero-point energy unless they say so. The slab is Ta27Si60, with its lowest 45 atoms held, in a cell of 1.53 nm² by 25 Å, with a dipole correction. Its k-mesh is 2×2 shifted for structures and 3×3 shifted for energies, which are extrapolated from a Gaussian smearing of 0.2 eV. Each energy had a search for lower electronic states. rev-vdW-DF2's also tested for a magnet, and the other methods have spin only where it found one. Wavenumbers are with the slab held still, so by the reduced mass the stretch of a bond to one of its atoms is too low, by up to about half where that atom is much the lighter. Reactants and products are each at their lowest found, and apart, from runs that aren't among those timed here. Atoms count as bonded within 1.22 times the sum of their covalent radii plus 0.1 Å, and hollows of different stacking aren't told apart.", "search": "The learned potential PET-MAD began 18 scans and 40 guesses with the bonds half made, and refined the lowest, which it also tried at 24 other places. Another learned potential climbed from 32 copies of the lowest tops. DFT tried 2 of the lowest paths, and a lower one may exist. Moves between sites and conformers are taken to be faster than the step. One calculator jumped between all these structures, which is the likely cause of any warning on its trajectory's energy.", "known_errors": ["Against 15 barriers of small molecules on Ru, Rh, Ir and NiAl, derived from measurements (three are those of functionals that match molecular beams, one of them RPBE), the mean absolute error was 0.41 eV (46% of the mean size) in rev-vdW-DF2, 0.50 (55%) in r²SCAN+rVV10, 0.35 (39%) in optB88-vdW and 0.16 (18%) in RPBE. On average rev-vdW-DF2 put the 7 from the gas 0.56 eV (77%) too low, the 5 splittings on the surface 0.29 eV (31%) too low and the 3 recombinations 0.28 eV (22%) too high. In rev-vdW-DF2, 29 differences between them of over 0.2 eV (0.87 on average) were 58% off, and 86% had the right sign. So rev-vdW-DF2 missed our pass mark (0.2 eV and 25%, with differences under 50% off and 85% right in sign). RPBE met it. Trends between faces are barely tested. No measured case had a halogen, a precursor or a large ligand, or was on Mo or a silicide.", "A random 162 steps were searched again on PET-MAD alone, about three times as hard and from another seed. In rev-vdW-DF2 its top was over 0.1 eV lower (about 14% of a typical barrier) in 24, and that much higher in 11. Only 10 of the lower ones were converged saddles that lead to the products, and those were at most 0.5 eV lower.", "As a test of the program alone, VASP made r²SCAN+rVV10 single points on the same structures for 1099 steps of smaller fragments without spin. Its barriers differed from our DFT code's by a mean 0.004 eV (0.6% of their mean size), and by at most 0.03."], "outcome": "The top is a saddle that was converged on DFT's forces, with a negative curvature along its mode. DFT relaxations from its two sides gave the structures before and after it. Those could stop at 0.05 eV/Å, so either may be a shelf and no true minimum.", "top_above_the_reactants_eV": {"rev-vdW-DF2": 0.17, "r²SCAN+rVV10": 0.19, "optB88-vdW": 0.21, "RPBE": 0.24, "range": "0.07 eV, 35% of their mean size (0.04 eV without RPBE)"}, "reaction_energy_eV": {"rev-vdW-DF2": -0.33, "r²SCAN+rVV10": -0.42, "optB88-vdW": -0.26, "RPBE": -0.23, "range": "0.19 eV, 61% of their mean size (0.16 eV without RPBE)", "signs": "agree"}, "rates": {"about": "By transition-state theory, at kT/h over the highest in free energy of the top and the two sides, with no tunnelling, diffusion or count of equivalent paths. Where two fragments meet, a constant is per site, and is to be multiplied by both coverages. The adsorbate's atoms vibrate harmonically on a rigid slab, with imaginary modes and those under 50 cm⁻¹ raised to that, which understates the entropy of what is loosely bound.", "°C": [200, 300, 400], "forward": {"rev-vdW-DF2_zero_point_change_to_the_top_eV": -0.02, "rev-vdW-DF2_prefactor_over_the_top_at_300_°C_per_s": "1.9e+12", "log10_rate_constant_per_s": {"rev-vdW-DF2": [10.7, 11.0, 11.2], "r²SCAN+rVV10": [10.5, 10.8, 11.1], "optB88-vdW": [10.2, 10.6, 10.9], "RPBE": [9.9, 10.3, 10.7], "range": [0.8, 0.7, 0.5], "range_without_RPBE": [0.5, 0.4, 0.3]}}, "backward": {"rev-vdW-DF2_zero_point_change_to_the_top_eV": -0.02, "rev-vdW-DF2_prefactor_over_the_top_at_300_°C_per_s": "6.6e+12", "log10_rate_constant_per_s": {"rev-vdW-DF2": [7.6, 8.5, 9.2], "r²SCAN+rVV10": [6.5, 7.7, 8.4], "optB88-vdW": [7.9, 8.7, 9.4], "RPBE": [7.9, 8.8, 9.4], "range": [1.4, 1.1, 1.0], "range_without_RPBE": [1.4, 1.0, 1.0]}}}, "in_rev-vdW-DF2": {"apart": {"SiHOCH3*": "Si to 1 Si and 2 Ta; H to 1 Ta", "CH3O*": "O to 1 Si and 1 Ta", "SiH*": "Si to 2 Si and 2 Ta"}, "along_the_path": {"before": {"eV_against_the_top_on_the_structures_mesh": -0.03, "parting_O5–Si6_Å": 1.92, "bonded": "O to 1 Si; Si to 2 Si and 2 Ta"}, "top": {"eV_against_the_top_on_the_structures_mesh": 0.0, "parting_O5–Si6_Å": 2.23, "bonded": "O to 1 Si; Si to 2 Si and 2 Ta"}, "after": {"eV_against_the_top_on_the_structures_mesh": -0.09, "parting_O5–Si6_Å": 2.92, "bonded": "O to 1 Si; Si to 1 Si and 2 Ta"}}, "at_the_top": {"bonds_to_the_slab_Å": {"O5–Si(s)": [1.74], "Si6–Si(s)": [2.49, 2.9], "Si6–Ta(s)": [2.52, 2.72]}, "own_bonds_Å": {"C1–H2": 1.1, "C1–H3": 1.1, "C1–H4": 1.1, "C1–O5": 1.44, "O5–Si6": 2.23, "Si6–H7": 1.5}, "bader_charge_e": -0.79, "bader_charges_e": {"C1": 0.45, "H2": 0.04, "H3": 0.03, "H4": 0.02, "O5": -1.35, "Si6": 0.66, "H7": -0.62}, "work_function_eV": {"clean": 4.94, "with_it": 4.64}, "d_band_centre_of_the_bonded_atoms_when_clean_eV": 0.59, "largest_move_of_a_slab_atom_Å": 0.09, "wavenumbers_cm-1": "97i 63 104 139 174 195 260 327 451 460 713 959 1122 1141 1405 1427 1436 2116 2920 2994 3029", "structure_Å": "C1 0.00 0.00 2.22; H2 0.15 -0.46 3.21; H3 0.80 0.73 2.02; H4 -0.98 0.51 2.20; O5 0.02 -1.05 1.24; Si6 -1.56 -2.49 0.60; H7 -2.04 -2.43 2.01; Si(s) 0.68 -0.92 -0.37; Ta(s) -3.21 -2.23 -1.55; Ta(s) -0.15 -3.46 -1.25; Si(s) -2.56 -4.59 -0.30"}}, "doubts": ["Some of these results are doubtful; see the notes after them."], "notes_on_the_results": {"doubts": ["SiHOCH3* moves an atom of the slab by 1.13 Å, so it doesn't simply lie on the face as that was cut."]}, "run_times": ["a search for a fragment's poses with the learned potential PET-MAD (94 atoms): 491 s on 16 vCPUs (AMD EPYC).", "a search for a step's saddles with the learned potential PET-MAD (94 atoms): 1,524 s on 16 vCPUs (Intel Xeon).", "rev-vdW-DF2 search for a saddle and its ends in our DFT code, with the learned potential PET-MAD choosing the steps (94 atoms): 821 s on 16 vCPUs (Intel Xeon).", "rev-vdW-DF2 relaxation of a slab in our DFT code (87 atoms): 36 s on 16 vCPUs (AMD EPYC).", "rev-vdW-DF2 single point on a slab in our DFT code, with a search for lower electronic states, 3 runs (87 to 94 atoms): 24 to 397 s each on 16 vCPUs (AMD EPYC).", "r²SCAN+rVV10 single point on a slab in our DFT code, with a search for lower electronic states, 2 runs (87 to 94 atoms): 135 to 340 s each on 16 vCPUs (AMD EPYC, Intel Xeon).", "optB88-vdW single point on a slab in our DFT code, with a search for lower electronic states, 2 runs (87 to 94 atoms): 43 to 75 s each on 16 vCPUs (AMD EPYC).", "RPBE single point on a slab in our DFT code, with a search for lower electronic states, 2 runs (87 to 94 atoms): 48 to 59 s each on 16 vCPUs (AMD EPYC).", "searches for saddles and their ends with a learned potential, and not DFT (94 atoms): 18 s on one shared H100.", "rev-vdW-DF2 force constants of an adsorbate by finite differences in our DFT code, 2 runs (94 atoms): 732 to 925 s each on 16 vCPUs (Intel Xeon)."]}